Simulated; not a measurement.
{"series": "Ions by the loss of X from GeIX3, in the gas", "what_changes": "the ligand X", "about": "These values are gathered from the members' own records, and the series may have further members that aren't given here. A pair of members is compared in the methods that have both. The methods disagree on it if two put it in opposite orders, each by more than any stated margin, and it's otherwise too close to tell if one is within that margin. Signs are counted likewise. A percentage is null where the mean size is within the margin. Agreement between methods doesn't show that they're right.", "quantities": [{"quantity": "the threshold at 0 K of dissociative attachment, with the electron on what is lost, in eV", "methods_and_checks": ["A threshold is the least energy that an electron has to bring for the parts at rest, with no barrier or resonance calculated, and a negative one means that the step gives out energy. Single points in PySCF, in a triple-zeta basis with diffuse functions (quadruple zeta for CCSD(T)), on ωB97X-D3(BJ) structures, with a shared spin–orbit shift and, unless the value is vertical, zero-point energy. A member may never have been made. Each ion has the lowest form that any start reached. Other isomers weren't searched for, and may lie lower. Thresholds of attachment aren't checked against measurements."], "members": [{"member": "e⁻ + GeH3I → GeH2I + H⁻ (X = H)", "ωB97M-V": 2.64, "PBE0-D3(BJ)": 2.71, "r²SCAN-D4": 2.62, "B2GP-PLYP-D3(BJ)": 2.86, "CCSD(T)": 2.75}, {"member": "e⁻ + GeMe3I → GeMe2I + CH3⁻ (X = Me)", "ωB97M-V": 3.28, "PBE0-D3(BJ)": 3.31, "r²SCAN-D4": 3.18, "B2GP-PLYP-D3(BJ)": 3.34, "CCSD(T)": 3.33}, {"member": "e⁻ + GeF3I → GeF2I + F⁻ (X = F)", "ωB97M-V": 1.7, "PBE0-D3(BJ)": 1.69, "r²SCAN-D4": 1.71, "B2GP-PLYP-D3(BJ)": 1.74, "CCSD(T)": 1.88}, {"member": "e⁻ + GeCl3I → GeCl2I + Cl⁻ (X = Cl)", "ωB97M-V": 0.07, "PBE0-D3(BJ)": 0.08, "r²SCAN-D4": 0.0, "B2GP-PLYP-D3(BJ)": 0.14, "CCSD(T)": 0.19}, {"member": "e⁻ + GeBr3I → GeBr2I + Br⁻ (X = Br)", "ωB97M-V": -0.31, "PBE0-D3(BJ)": -0.29, "r²SCAN-D4": -0.39, "B2GP-PLYP-D3(BJ)": -0.22, "CCSD(T)": -0.24}], "agreement": {"margin": 0.05, "all methods": {"on_each_member's_sign": {"agree": 4, "disagree": 0, "too_close_to_tell": 1}, "on_each_pair's_order": {"agree": 10, "disagree": 0}}, "PBE0-D3(BJ) against ωB97M-V": {"on_each_member's_sign": {"agree": 5, "disagree": 0}, "on_each_pair's_order": {"agree": 10, "disagree": 0}, "mean_difference": 0.024, "mean_absolute_difference_as_percent_of_the_mean_size": 1.8, "mean_absolute_difference_in_changes_between_members_as_percent_of_their_mean_size": 1.8}, "r²SCAN-D4 against ωB97M-V": {"on_each_member's_sign": {"agree": 4, "disagree": 0, "too_close_to_tell": 1}, "on_each_pair's_order": {"agree": 10, "disagree": 0}, "mean_difference": -0.052, "mean_absolute_difference_as_percent_of_the_mean_size": 3.5, "mean_absolute_difference_in_changes_between_members_as_percent_of_their_mean_size": 2.9}, "B2GP-PLYP-D3(BJ) against ωB97M-V": {"on_each_member's_sign": {"agree": 5, "disagree": 0}, "on_each_pair's_order": {"agree": 10, "disagree": 0}, "mean_difference": 0.096, "mean_absolute_difference_as_percent_of_the_mean_size": 6.0, "mean_absolute_difference_in_changes_between_members_as_percent_of_their_mean_size": 4.0}, "CCSD(T) against ωB97M-V": {"on_each_member's_sign": {"agree": 5, "disagree": 0}, "on_each_pair's_order": {"agree": 10, "disagree": 0}, "mean_difference": 0.106, "mean_absolute_difference_as_percent_of_the_mean_size": 6.6, "mean_absolute_difference_in_changes_between_members_as_percent_of_their_mean_size": 3.2}}}, {"quantity": "the threshold at 0 K of dissociative ionisation, in eV", "methods_and_checks": ["A threshold is the least energy that an electron has to bring for the parts at rest, with no barrier or resonance calculated, and a negative one means that the step gives out energy. Single points in PySCF, in a triple-zeta basis with diffuse functions (quadruple zeta for CCSD(T)), on ωB97X-D3(BJ) structures, with a shared spin–orbit shift and, unless the value is vertical, zero-point energy. A member may never have been made. Each ion has the lowest form that any start reached. Other isomers weren't searched for, and may lie lower. The check that follows covers only the members that are marked as within it. On 16 measured thresholds of dissociative ionisation (of halomethanes, three hydrides and three carbonyls), ωB97M-V is off by a mean of 0.25 eV (2.1%), which passes the limit of 3% that was set beforehand, as do its trends."], "members": [{"member": "e⁻ + GeH3I → GeH2I⁺ + H + 2 e⁻ (X = H)", "ωB97M-V": 11.09, "PBE0-D3(BJ)": 11.01, "r²SCAN-D4": 11.1, "B2GP-PLYP-D3(BJ)": 10.99, "CCSD(T)": 11.14}, {"member": "e⁻ + GeMe3I → GeMe2I⁺ + CH3 + 2 e⁻ (X = Me)", "ωB97M-V": 10.1, "PBE0-D3(BJ)": 10.01, "r²SCAN-D4": 9.89, "B2GP-PLYP-D3(BJ)": 10.01, "CCSD(T)": 10.16}, {"member": "e⁻ + GeCl3I → GeCl2I⁺ + Cl + 2 e⁻ (X = Cl)", "ωB97M-V": 11.82, "PBE0-D3(BJ)": 11.78, "r²SCAN-D4": 11.8, "B2GP-PLYP-D3(BJ)": 11.73, "CCSD(T)": 11.79}, {"member": "e⁻ + GeBr3I → GeBr2I⁺ + Br + 2 e⁻ (X = Br)", "ωB97M-V": 10.88, "PBE0-D3(BJ)": 10.92, "r²SCAN-D4": 10.94, "B2GP-PLYP-D3(BJ)": 10.88, "CCSD(T)": 10.89}], "agreement": {"margin": 0.05, "all methods": {"on_each_member's_sign": {"agree": 4, "disagree": 0}, "on_each_pair's_order": {"agree": 6, "disagree": 0}}, "PBE0-D3(BJ) against ωB97M-V": {"on_each_member's_sign": {"agree": 4, "disagree": 0}, "on_each_pair's_order": {"agree": 6, "disagree": 0}, "mean_difference": -0.0425, "mean_absolute_difference_as_percent_of_the_mean_size": 0.6, "mean_absolute_difference_in_changes_between_members_as_percent_of_their_mean_size": 8.0}, "r²SCAN-D4 against ωB97M-V": {"on_each_member's_sign": {"agree": 4, "disagree": 0}, "on_each_pair's_order": {"agree": 6, "disagree": 0}, "mean_difference": -0.04, "mean_absolute_difference_as_percent_of_the_mean_size": 0.7, "mean_absolute_difference_in_changes_between_members_as_percent_of_their_mean_size": 15.6}, "B2GP-PLYP-D3(BJ) against ωB97M-V": {"on_each_member's_sign": {"agree": 4, "disagree": 0}, "on_each_pair's_order": {"agree": 6, "disagree": 0}, "mean_difference": -0.07, "mean_absolute_difference_as_percent_of_the_mean_size": 0.6, "mean_absolute_difference_in_changes_between_members_as_percent_of_their_mean_size": 5.6}, "CCSD(T) against ωB97M-V": {"on_each_member's_sign": {"agree": 4, "disagree": 0}, "on_each_pair's_order": {"agree": 6, "disagree": 0}, "mean_difference": 0.0225, "mean_absolute_difference_as_percent_of_the_mean_size": 0.3, "mean_absolute_difference_in_changes_between_members_as_percent_of_their_mean_size": 5.8}}}, {"quantity": "the threshold at 0 K of dissociative attachment, with the electron on what remains, in eV", "methods_and_checks": ["A threshold is the least energy that an electron has to bring for the parts at rest, with no barrier or resonance calculated, and a negative one means that the step gives out energy. Single points in PySCF, in a triple-zeta basis with diffuse functions (quadruple zeta for CCSD(T)), on ωB97X-D3(BJ) structures, with a shared spin–orbit shift and, unless the value is vertical, zero-point energy. A member may never have been made. Each ion has the lowest form that any start reached. Other isomers weren't searched for, and may lie lower. Thresholds of attachment aren't checked against measurements."], "members": [{"member": "e⁻ + GeH3I → GeH2I⁻ + H (X = H)", "ωB97M-V": 0.85, "PBE0-D3(BJ)": 0.85, "r²SCAN-D4": 0.86, "B2GP-PLYP-D3(BJ)": 0.92, "CCSD(T)": 0.94}, {"member": "e⁻ + GeMe3I → GeMe2I⁻ + CH3 (X = Me)", "ωB97M-V": 1.08, "PBE0-D3(BJ)": 1.13, "r²SCAN-D4": 0.94, "B2GP-PLYP-D3(BJ)": 1.12, "CCSD(T)": 1.11}, {"member": "e⁻ + GeCl3I → GeCl2I⁻ + Cl (X = Cl)", "ωB97M-V": -0.19, "PBE0-D3(BJ)": -0.12, "r²SCAN-D4": -0.12, "B2GP-PLYP-D3(BJ)": -0.12, "CCSD(T)": -0.11}, {"member": "e⁻ + GeBr3I → GeBr2I⁻ + Br (X = Br)", "ωB97M-V": -0.92, "PBE0-D3(BJ)": -0.74, "r²SCAN-D4": -0.75, "B2GP-PLYP-D3(BJ)": -0.74, "CCSD(T)": -0.81}], "agreement": {"margin": 0.05, "all methods": {"on_each_member's_sign": {"agree": 4, "disagree": 0}, "on_each_pair's_order": {"agree": 6, "disagree": 0}}, "PBE0-D3(BJ) against ωB97M-V": {"on_each_member's_sign": {"agree": 4, "disagree": 0}, "on_each_pair's_order": {"agree": 6, "disagree": 0}, "mean_difference": 0.075, "mean_absolute_difference_as_percent_of_the_mean_size": 9.9, "mean_absolute_difference_in_changes_between_members_as_percent_of_their_mean_size": 8.0}, "r²SCAN-D4 against ωB97M-V": {"on_each_member's_sign": {"agree": 4, "disagree": 0}, "on_each_pair's_order": {"agree": 6, "disagree": 0}, "mean_difference": 0.0275, "mean_absolute_difference_as_percent_of_the_mean_size": 12.8, "mean_absolute_difference_in_changes_between_members_as_percent_of_their_mean_size": 14.1}, "B2GP-PLYP-D3(BJ) against ωB97M-V": {"on_each_member's_sign": {"agree": 4, "disagree": 0}, "on_each_pair's_order": {"agree": 6, "disagree": 0}, "mean_difference": 0.09, "mean_absolute_difference_as_percent_of_the_mean_size": 11.8, "mean_absolute_difference_in_changes_between_members_as_percent_of_their_mean_size": 6.0}, "CCSD(T) against ωB97M-V": {"on_each_member's_sign": {"agree": 4, "disagree": 0}, "on_each_pair's_order": {"agree": 6, "disagree": 0}, "mean_difference": 0.0775, "mean_absolute_difference_as_percent_of_the_mean_size": 10.2, "mean_absolute_difference_in_changes_between_members_as_percent_of_their_mean_size": 3.6}}}]}